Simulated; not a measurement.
{"series": "PtF*, on the clean faces of conductors", "what_changes": "the face", "about": "These values are gathered from the members' own records, and the series may have further members that aren't given here. A pair of members is compared in the methods that have both. The methods disagree on it if two put it in opposite orders, each by more than any stated margin, and it's otherwise too close to tell if one is within that margin. Signs are counted likewise. A percentage is null where the mean size is within the margin. Agreement between methods doesn't show that they're right.", "quantities": [{"quantity": "the energy of Pt(solid) + HF(g) → PtF* + 0.5 H2(g), in eV", "methods_and_checks": ["Plane-wave PAW DFT. rev-vdW-DF2 made the structures and vibrations, from starts that learned potentials proposed, and r²SCAN+rVV10, optB88-vdW and RPBE are single points on those structures. optB88-vdW is close kin to rev-vdW-DF2, so their agreement shows little, and RPBE has no dispersion, so it binds large fragments too weakly. A star marks what is adsorbed. Each fragment is alone in its cell on a clean face, where a film that grows is crowded and rough. Energies are electronic, with no zero-point energy unless they say so. Against 9 binding energies of H, O and small molecules on Ru, Rh and Ir, derived from measurements, the mean absolute error was 0.33 eV (29% of the mean size) in rev-vdW-DF2, 0.49 (43%) in r²SCAN+rVV10, 0.33 (29%) in optB88-vdW and 0.29 (25%) in RPBE. In rev-vdW-DF2, all of them were too strong. RPBE's error is mostly that of NH₃ and two alkanes, which it binds too weakly or not at all. In rev-vdW-DF2, 7 differences between them of over 0.2 eV (0.61 on average) were 25% off, and 100% had the right sign. So rev-vdW-DF2 missed our pass mark (0.2 eV and 25%, with differences under 50% off and 85% right in sign). Trends between faces are barely tested. No measured case had a halogen, a precursor or a large ligand, or was on Mo or a compound. In all 26 whole reactions that were checked against tabulated enthalpies (of metal halides, carbonyls and RuO₄), all four methods put the way from the gaseous precursor to the film too far uphill, by a mean 1.6 to 1.9 eV a molecule (47% to 57% of the mean size). Their spread doesn't show this error, and how it's shared among the steps is unknown."], "members": [{"member": "Pt(111)", "rev-vdW-DF2": 1.02, "r²SCAN+rVV10": 0.98, "optB88-vdW": 0.93, "RPBE": 0.98}, {"member": "PtSi(011)", "note": "In DFT 1 of its 3 starts didn't stay whole, and the lowest of those became Pt* + F*, so this minimum may be a high and short-lived one, whose energy is no guide to how strongly the face binds it.", "rev-vdW-DF2": 0.31, "r²SCAN+rVV10": 0.22, "optB88-vdW": 0.24, "RPBE": 0.08}], "agreement": {"margin": 0.05, "all methods but RPBE": {"on_each_member's_sign": {"agree": 2, "disagree": 0}, "on_each_pair's_order": {"agree": 1, "disagree": 0}}, "all methods": {"on_each_member's_sign": {"agree": 2, "disagree": 0}, "on_each_pair's_order": {"agree": 1, "disagree": 0}}, "r²SCAN+rVV10 against rev-vdW-DF2": {"on_each_member's_sign": {"agree": 2, "disagree": 0}, "on_each_pair's_order": {"agree": 1, "disagree": 0}, "mean_difference": -0.065, "mean_absolute_difference_as_percent_of_the_mean_size": 9.8, "mean_absolute_difference_in_changes_between_members_as_percent_of_their_mean_size": 7.0}, "optB88-vdW against rev-vdW-DF2": {"on_each_member's_sign": {"agree": 2, "disagree": 0}, "on_each_pair's_order": {"agree": 1, "disagree": 0}, "mean_difference": -0.08, "mean_absolute_difference_as_percent_of_the_mean_size": 12.0, "mean_absolute_difference_in_changes_between_members_as_percent_of_their_mean_size": 2.8}, "RPBE against rev-vdW-DF2": {"on_each_member's_sign": {"agree": 2, "disagree": 0}, "on_each_pair's_order": {"agree": 1, "disagree": 0}, "mean_difference": -0.135, "mean_absolute_difference_as_percent_of_the_mean_size": 20.3, "mean_absolute_difference_in_changes_between_members_as_percent_of_their_mean_size": 26.8}}}]}